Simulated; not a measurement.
{"formula": "Ni3PdSe6", "space_group": "R3", "property": "magnetic ground state among collinear orders", "method": {"name": "r²SCAN", "program": "dft", "known_error": "On metals of V to Ni other than oxides and halides in our tests, it told rightly whether a magnet has a net moment or is an antiferromagnet in 82 of 96, made strong magnets' net moments 14% too large on average, and gave moments to 13 of 22 that have no magnetic order. Its competing phases and elements may have used any of our builds. Put on one zero, their energies agreed within 0.13 meV per atom in nine of ten, but about one magnetic run in fifty ended in another state."}, "notes": ["The moments are spins alone, and a site's is that within a sphere whose radius is about 0.4 of its atom's shortest bond.", "A label such as Ni1 counts that element's sites, in the structure's order.", "Plain r²SCAN's moments in the antiferromagnetic metals that we tested were about right where the measured ones are large, but 1 to 2 μB too high where those are about 2 μB or less. Plain r²SCAN also gives moments, small or large, to many metals that have no magnetic order.", "Without a U, r²SCAN can turn an insulating sulfide or selenide with moments into a metal, as r²SCAN did GaV₄S₈ in our tests, though most such metals had no gap in HSE06 either."], "caution": "Some of these results are doubtful; see the notes after them.", "values": {"magnetic_order": "antiferromagnetic", "kind_of_order_is_decided_in_this_method": true, "net_moment_μB_per_formula_unit": 0.0, "site_moments_μB": {"Ni1": [0.59, -0.59], "Ni2": [0.45, -0.45], "Ni3": [0.26, -0.26], "Se1": [0.02, -0.02]}, "list_of_orders": [{"order": "spins opposed in all of the Ni1–Ni2 pairs at 3.15 Å, none of the Ni2–Ni3 pairs at 3.61 Å, all of the Ni1–Ni3 pairs at 4.47 Å and all at 4.51 Å", "energy_meV_per_magnetic_atom": -6.6}, {"order": "the ground state's order (spins opposed in none of the Ni1–Ni2 pairs at 3.15 Å, 2/3 of the Ni2–Ni3 pairs at 3.61 Å, 2/3 of the Ni1–Ni3 pairs at 4.47 Å and 2/3 at 4.51 Å)", "energy_meV_per_magnetic_atom": -6.0}, {"order": "spins opposed in all of the Ni1–Ni2 pairs at 3.15 Å, 2/3 of the Ni2–Ni3 pairs at 3.61 Å, 2/3 of the Ni1–Ni3 pairs at 4.47 Å and 1/3 at 4.51 Å", "energy_meV_per_magnetic_atom": -5.2}, {"order": "no moments", "energy_meV_per_magnetic_atom": 0}]}, "structure": {"cell": {"a": 6.21, "c": 16.319}, "sites": [["Ni", "3a", 0, 0, 0], ["Ni", "3a", 0, 0, 0.1951], ["Ni", "3a", 0, 0, 0.5029], ["Pd", "3a", 0, 0, 0.6963], ["Se", "9b", 0.0036, 0.6899, 0.595], ["Se", "9b", 0.0143, 0.3068, 0.0996]], "relaxed_in": "r²SCAN", "starting_structure": "a calculated one from the Alexandria database"}, "ground_state": {"method": "r²SCAN", "program": "dft", "energy_above_hull_meV_per_atom": 60}, "notes_on_the_results": {"notes": ["By their coarse meshes of k-points, the list's energies can be several meV off.", "Spins are parallel out to 3.18 Å, and opposed in 2/3 of the Ni1–Ni2 pairs at 4.24 Å. That leaves out the Ni atoms with smaller moments. The spins form alternating (110) layers, 3.1 Å apart. DFT often gives a metal weak moments that the real one lacks, so this one's may not be real.", "This is the lowest state found from 16 collinear starts. The list's distances and energies, per magnetic atom, are from rougher runs with fewer k-points, on the structure relaxed from parallel spins. With the two compared states relaxed and with the full k-points, this state lies 6.6 meV per magnetic atom below the state without moments. The order that is lowest in the list has no final run to set against this one, so the pattern of the opposed spins is in doubt. The list leaves out further states, from −4.8 up. The atoms that count as magnetic here are 2/3 of the Ni.", "In its magnetic order, a distortion strains the crystal by up to 0.3%, which is averaged out in the structure that is given."]}}